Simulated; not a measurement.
{"formula": "Ti5SbP2", "space_group": "I4/mcm", "property": "relaxed structure and formation energy", "method": {"name": "r²SCAN", "program": "dft", "known_error": "On compounds other than oxides and halides in our tests, it missed measured formation enthalpies by 0.06 eV per atom and volumes by 1.6% on average. Its competing phases and elements may have used any of our builds. Put on one zero, their energies agreed within 0.13 meV per atom in nine of ten, but about one magnetic run in fifty ended in another state."}, "notes": ["A learned potential took the relaxation's first steps, and DFT finished it. No distortion of lower symmetry was looked for, except any that an order of spins or orbitals brings, so the crystal may be unstable against one.", "The values with spin–orbit coupling rest on a further run, with no atom moved. All the others leave it out.", "The hull is built from a list of measured and predicted phases of these elements, in the same method. Most of those were relaxed by a learned potential and then loosely by DFT, which in a few left the potential's cell as it was.", "In our tests the cohesive energies of 22 transition metals missed by 0.4 eV per atom on average, and a compound carries its elements' errors in proportion.", "The states at the Fermi level are averaged over about 0.1 eV.", "A label such as Ti1 counts that element's sites, in the structure's order.", "Our list of phases has no other structure of this formula, so none was compared."], "values": {"formation_energy_eV_per_atom": -1.059, "energy_above_hull_meV_per_atom": 0, "cohesive_energy_eV_per_atom": 5.15, "band_gap_eV": 0.0, "states_at_fermi_level_per_eV_per_atom": 0.46, "unenhanced_sommerfeld_coefficient_mJ_per_K2_per_mol_of_atoms": 1.08, "density_g_per_cm3": 5.56, "volume_Å3_per_atom": 15.79, "magnetic_order": "none", "formation_energy_with_spin_orbit_eV_per_atom": -1.058, "band_gap_with_spin_orbit_eV": 0.0, "states_at_fermi_level_with_spin_orbit_per_eV_per_atom": 0.46, "dimensions_of_bonding": 3, "is_polar": false, "nearest_neighbours_Å": {"Ti–P": 2.48, "Ti–Sb": 2.8}, "neighbours": {"Ti1": "4 P at 2.52 Å, 2 Sb at 2.95 Å and 8 Ti at 2.96 Å", "Ti2": "3 P (1 at 2.48 and 2 at 2.55 Å), 2 Sb at 2.80 Å and 11 Ti at 2.91 to 3.49 Å", "Sb": "10 Ti (8 at 2.80 and 2 at 2.95 Å)", "P": "8 Ti (2 at 2.48, 2 at 2.52 and 4 at 2.55 Å) and 1 P at 2.62 Å"}, "lowest_mixture_of_other_formulas": [{"formula": "Ti7P4", "space_group": "C2/m", "share_of_atoms": 0.458, "formation_energy_eV_per_atom": -1.225, "structure_is_from": "the Materials Project"}, {"formula": "Ti10Sb6P", "space_group": "P-31m", "share_of_atoms": 0.354, "formation_energy_eV_per_atom": -0.717, "structure_is_by_analogy": true}, {"formula": "Ti2P", "space_group": "Pnma", "share_of_atoms": 0.188, "formation_energy_eV_per_atom": -1.165, "structure_is_from": "OQMD"}], "energy_above_that_mixture_meV_per_atom": -25}, "structure": {"cell": {"a": 6.542, "c": 11.806}, "sites": [["Ti", "4c", 0, 0, 0], ["Ti", "16l", 0.157, 0.657, 0.1388], ["Sb", "4a", 0, 0, 0.25], ["P", "8h", 0.3586, 0.8586, 0]], "relaxed_in": "r²SCAN", "before_relaxation": {"source": "a guess, made by putting other elements into another crystal's structure, and relaxing or resizing it with learned potentials", "space_group": "I4/mcm", "cell": {"a": 6.526, "c": 11.857}, "sites": [["Ti", "4c", 0, 0, 0], ["Ti", "16l", 0.1568, 0.6568, 0.1381], ["Sb", "4a", 0, 0, 0.25], ["P", "8h", 0.3583, 0.8583, 0]]}}, "notes_on_the_results": {"notes": ["Through its 4 P, Ti1 shares edges with 8 Ti, and corners with 12 Ti (Ti–P–Ti 133 to 137°). Through its 3 P, Ti2 shares a face with 1 Ti, edges with 4 Ti, and corners with 10 Ti (Ti–P–Ti 88 to 144°). That count leaves out Sb.", "The formation energy is relative to ω-Ti (lower in r²SCAN than its usual form), rhombohedral Sb and black P (measured enthalpies usually start from red P or else from white P, which lies higher).", "The relaxed crystal is itself among the listed phases, one built by analogy with a form of Ti₅Si₂Sb.", "No lower state came from starting with parallel or opposed spins."]}, "run_times": {"relaxation_and_ground_state": ["The learned potential PET-MAD, first guess at the structure, which DFT may not use (16 atoms): 9 s on 4 vCPUs (Intel Xeon).", "r²SCAN single point, 7 runs (16 atoms): from 15 s (147 k-points, light settings) to 50 s (147 k-points, spin-polarised, light settings) on 4 vCPUs (AMD EPYC), summing to 3.0 min.", "r²SCAN single point, 4 runs (16 atoms): from 8 s to 12 s (both of those: 147 k-points, spin-polarised, light settings) on 16 vCPUs (AMD EPYC), summing to 43 s.", "r²SCAN relaxation (16 atoms, 144 k-points, 5 steps): 9 s on 16 vCPUs (AMD EPYC).", "r²SCAN single point with band energies (16 atoms, 200 k-points, bands at 90 k-points): 13 s on 16 vCPUs (AMD EPYC).", "r²SCAN single point with density of states (16 atoms, 75 k-points, 600-point k-mesh for the density of states): 12 s on 16 vCPUs (AMD EPYC).", "r²SCAN+SOC single point with density of states (16 atoms, 75 k-points, 600-point k-mesh for the density of states): 26 s on 16 vCPUs (AMD EPYC).", "Together these used 40 vCPU-minutes."]}}